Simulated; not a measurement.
{"formula": "BSeF", "space_group": "C2/m", "property": "effective masses", "method": {"name": "r²SCAN+rVV10 without spin–orbit coupling or phonons, as the bare bands' conductivity masses, averaged over each edge's carriers at 300 K", "program": "The DFT code and BoltzTraP2 26.3.1", "known_error": "In our tests against HSE06 with spin–orbit coupling, r²SCAN's mean masses were 8% off for the electrons of 12 semiconductors and 13% off for the holes of nine, which were mostly too light."}, "notes": ["A carrier's mass is the harmonic mean over directions.", "The distance to the next band is the least at one k-point, among the states within 0.1 eV of the edge.", "Coordinates of k are in the reciprocal axes of the conventional cell.", "The remaining notes are on the crystal's structure and ground state.", "The gap in r²SCAN+rVV10 is typically 20 to 30% too narrow, by our tests."], "values": {"electron_mass_mₑ": 0.41, "electron_masses_by_direction_mₑ": {"along b": 0.15, "at 3° from c": 1.9, "at 3° from the normal to the bc plane": 5.8}, "electron_density_of_states_mass_mₑ": 1.2, "effective_density_of_conduction_states_at_300_K_per_cm3": 3.2e+19, "conduction_bottom_at": "zone-boundary point k = (1, 0, 0.5)", "distance_to_the_next_conduction_band_eV": 2.68, "hole_mass_mₑ": 0.46, "hole_masses_by_direction_mₑ": {"along b": 0.16, "at 5° from c": 5.8, "at 5° from the normal to the bc plane": 7.7}, "hole_density_of_states_mass_mₑ": 1.7, "effective_density_of_valence_states_at_300_K_per_cm3": 5.6e+19, "valence_top_at": "Γ", "distance_to_the_next_valence_band_eV": 0.35}, "structure": {"cell": {"a": 11.81, "b": 3.273, "c": 5.052, "beta": 89.03}, "sites": [["B", "4i", 0.1598, 0, 0.0542], ["Se", "4i", 0.3285, 0, 0.2057], ["F", "4i", 0.074, 0, 0.2303]], "relaxed_in": "r²SCAN+rVV10", "starting_structure": "a calculated one from the Alexandria database"}, "ground_state": {"method": "r²SCAN+rVV10", "program": "dft", "energy_above_hull_meV_per_atom": 88, "magnetic_order": "none"}, "run_times": {"this_property": ["r²SCAN+rVV10 single point with band energies (6 atoms, 120 k-points, bands at 153 k-points): 10 s on 4 vCPUs (Intel Xeon).", "r²SCAN+rVV10 single point with band energies, 4 runs (6 atoms, 120 k-points): from 4 s (bands at 288 k-points) to 7 s (bands at 256 k-points) on 16 vCPUs (Intel Xeon), summing to 20 s.", "BoltzTraP2, band interpolation and Boltzmann transport (6 atoms, 3 bands, 657 irreducible k-points): 9 s on 4 vCPUs (Intel Xeon).", "Together these used 6.6 vCPU-minutes."]}}